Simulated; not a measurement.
{"formula": "Ba4CuSb3O12", "space_group": "Im-3m", "property": "a calculation that gave no result", "of": {"calculation": "the phonons' Boltzmann equation", "settings": {"functional": "r2SCAN", "temperature": 300, "grain": 100}}, "method": {"name": "the phonons' Boltzmann equation, for the crystal as relaxed in r²SCAN", "program": "dft"}, "notes": ["The remaining notes are on the crystal's structure and ground state.", "r²SCAN binds monovalent Cu in oxides too weakly against divalent Cu and the metal, by about 0.1 eV for each Cu atom in our test against measurement. So it makes Cu₂O unstable against CuO and Cu, though the real one is stable.", "Without a U, r²SCAN can turn an insulating oxide or halide with moments into a metal.", "r²SCAN can give a metal moments that are too large, or that the real one lacks, and can choose the wrong order."], "caution": "The crystal's structure or ground state is in some doubt; see the notes after the results.", "structure": {"cell": {"a": 8.258}, "sites": [["Ba", "8c", 0.25, 0.25, 0.25], ["Cu", "2a", 0, 0, 0], ["Sb", "6b", 0, 0.5, 0.5], ["O", "12d", 0.25, 0, 0.5], ["O", "12e", 0.2659, 0, 0]], "relaxed_in": "r²SCAN", "starting_structure": "a calculated one from the Alexandria database"}, "ground_state": {"method": "r²SCAN", "program": "dft", "energy_above_hull_meV_per_atom": 2, "magnetic_order": "ferromagnetic", "kind_of_order_is_decided_in_this_method": false}, "notes_on_the_results": {"notes": ["The conductivity isn't settled, since in 1 of the first 2 pairs of displaced supercells the electrons settled with other magnetic moments than the crystal's at rest. The supercells have other k-points and another smearing than the ground state, which can change a metal's moments too.", "The remaining notes are on the crystal's structure and ground state.", "The magnetic order is undecided, since no order with opposed spins was tried.", "Spin–orbit coupling takes the ground state's density of states at the Fermi level from 0.11 to 0.05 per eV per atom."]}, "run_times": {"this_calculation": ["Drawing of randomly displaced supercells: 2 s on 4 vCPUs (Intel Xeon).", "r²SCAN single point, 4 runs (spin-polarised): from 1.8 min (60 atoms, 32 k-points) to 5.1 min (100 atoms, 16 k-points) on 16 vCPUs (Intel Xeon), summing to 13 min.", "Together these used 3.6 vCPU-hours."]}}